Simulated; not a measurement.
{"formula": "ZrIrGa4", "space_group": "Cmcm", "property": "Mössbauer parameters", "of": {"nucleus": "193Ir"}, "method": {"name": "r²SCAN", "program": "dft", "known_error": "These runs use's own PAW data, which differ from the ground state's."}, "notes": ["Spin–orbit coupling is left out, which can move the gradients at and beside Ir. In our tests it moved some heavy elements' by next to nothing, and Bi's in Bi₂Se₃ by over half.", "The line was fitted to shifts from −2.26 to +0.26 mm/s, so one outside that range may be further off."], "values": {"sites": {"Ir": {"isomer_shift_mm_per_s": 0.31, "quadrupole_splitting_mm_per_s": 2.28, "Vzz_1e21_V_per_m2": 14.7, "asymmetry": 0.13, "Vzz_axis": "along c"}}}, "structure": {"cell": {"a": 4.109, "b": 14.941, "c": 6.601}, "sites": [["Zr", "4c", 0, 0.3735, 0.25], ["Ir", "4c", 0, 0.7195, 0.25], ["Ga", "4a", 0, 0, 0], ["Ga", "4c", 0, 0.5563, 0.25], ["Ga", "8f", 0, 0.1771, 0.0455]], "relaxed_in": "r²SCAN", "starting_structure": "a calculated one from the Alexandria database"}, "ground_state": {"method": "r²SCAN", "program": "dft", "energy_above_hull_meV_per_atom": 107, "magnetic_order": "none"}, "notes_on_the_results": {"notes": ["The parameters are for atoms at rest. Velocities are for the γ ray of 73 keV. The splitting has the sign of eQVzz, for the ground level's tabulated quadrupole moment Q of +751 mb (Stone, IAEA, INDC(NDS)-0833, 2021).", "By Löwdin's projections in the DFT code, Ir's d orbitals hold 8.14 electrons, and dxy + dx²−y² − (dxz + dyz)/2 − dz² is −0.01, with z along the axis of Vzz. These counts move charge from anions to cations, so they compare only between sites with like neighbours, and to about 0.03 electron. A positive imbalance makes Vzz more positive, but uneven p orbitals, which aren't counted, often outweigh it.", "The isomer shift is against Ir metal, from the density at the nucleus by a straight line that is fitted to the measured shifts of 7 sites. So few sites make the known error itself unsure, and five of them are complex ions, which we calculated in salts of our own choice."]}, "run_times": {"this_property": ["r²SCAN single point with electric field gradients (12 atoms, 1,080 k-points): 1.9 min on 4 vCPUs (Intel Xeon).", "r²SCAN single point with electric field gradients on a coarser k-mesh as a check (12 atoms, 480 k-points): 37 s on 4 vCPUs (Intel Xeon).", "r²SCAN single point (12 atoms, 480 k-points): 20 s on 16 vCPUs (AMD EPYC).", "Together these used 15 vCPU-minutes."]}}